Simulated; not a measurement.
{"formula": "SrCa3Ni8", "space_group": "R3m", "property": "orbital make-up of the electronic states", "method": {"name": "r²SCAN, with Löwdin's projections of the states", "program": "our DFT code", "known_error": "In our tests on 61 crystals, our DFT code and VASP agreed within 0.05 eV on a centre and 1 point on a share nine times in ten, but another choice of orbitals often changes a share by 10 to 60% of itself, and typically moves a centre by 0.1 eV, or by 0.3 for an early metal's d and 0.7 for a metal's p."}, "notes": ["Our DFT code projects the states on free atoms' orbitals, made orthogonal by Löwdin's method, and our own script averages over energy, so counts and shares are approximate.", "A shell's centre is the mean energy of the middle 80% of its filled states, over all its element's atoms, and its marks are the means around their 10% and 90% points. Its count includes its share of the bonds, so a formally empty shell has one too.", "Energies are from the Fermi level, and states are counted down to −12 eV. A shell may have gaps between its marks, so its centre is a mean and needn't be a level. Weight in a distant band can pull a mark far out, and the centre too.", "Densities of states are of both spins, and are converged to about 5%, except beside narrow peaks and in dips. Those at the Fermi level are averaged over about 0.1 eV, so beside a steep edge they take in its tail.", "The rest of the states lies in shells that aren't named, such as most elements' outer s, or in no orbital, as between the atoms. Most metals' empty p shells aren't projected on, so their neighbours' counts and shares take in part of that weight.", "The empty d shells of Sr and Ca are projected on for the shares, and not for the counts.", "The d shells of Sr and Ca are wide enough to take in part of the neighbours' states, so their weight at the Fermi level can be too high."], "caution": "The crystal's structure or ground state is in some doubt; see the notes after the results.", "values": {"filled_shells": {"Ni 3d": {"electrons_per_atom": 9.0, "centre_eV": -1.66, "lower_mark_eV": -2.8, "upper_mark_eV": -0.6}}, "states_at_the_fermi_level_per_eV_per_atom": 0.78, "mean_states_per_eV_per_atom_in_ranges_from_the_fermi_level": {"−1.5 to 0 eV": 1.89, "−0.3 to 0 eV": 0.73, "0 to 0.3 eV": 0.81, "0 to 1.5 eV": 0.52}, "shares_at_the_fermi_level_percent": {"Ni 3d": 71, "Ca 3d": 7, "Sr 4d": 3, "the rest": 19}, "states_at_the_fermi_level_per_eV_per_atom_of_its_element": {"Sr 4d": 0.32, "Ca 3d": 0.21, "Ni 3d": 0.83}}, "structure": {"cell": {"a": 5.075, "c": 24.914}, "sites": [["Sr", "3a", 0, 0, 0], ["Ca", "3a", 0, 0, 0.1258], ["Ca", "3a", 0, 0, 0.4998], ["Ca", "3a", 0, 0, 0.6238], ["Ni", "3a", 0, 0, 0.3117], ["Ni", "3a", 0, 0, 0.8127], ["Ni", "9b", 0.1662, 0.8338, 0.3975], ["Ni", "9b", 0.168, 0.832, 0.8942]], "relaxed_in": "r²SCAN", "starting_structure": "a calculated one from the Alexandria database"}, "ground_state": {"method": "r²SCAN", "program": "our DFT code", "energy_above_hull_meV_per_atom": 47, "magnetic_order": "ferromagnetic", "kind_of_order_is_decided_in_this_method": false}, "notes_on_the_results": {"notes": ["Within 1.5 eV of the Fermi level the density of states, per eV and atom and averaged over about 0.1 eV, is highest (3.12) at −1.05 eV. It stays above half of that from −2.93 to −0.63 eV, which reaches beyond those 1.5 eV. Within 1.5 eV of the Fermi level it is lowest (0.25) at +0.60 eV.", "The remaining notes are on the crystal's structure and ground state.", "The magnetic order is undecided, since the lowest states are too close to rank with confidence. DFT often gives a metal weak moments that the real one lacks, so this one's may not be real."]}, "run_times": {"this_property": ["Our DFT code, r²SCAN single point with density of states, 2 runs (12 atoms, 8×8×8 k-mesh, 15×15×15 k-mesh for the density of states, spin-polarised): 3.0 to 3.6 min each on 16 vCPUs (AMD EPYC).", "Of these, the runs added for the analysis of the shells (methods run: r²SCAN) used 48 vCPU-minutes.", "Of these, the runs added for the analysis of the Fermi level (methods run: r²SCAN) used 58 vCPU-minutes.", "A calculation may also rest on runs that weren't added for it."]}}